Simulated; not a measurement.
{"formula": "Ba2Y2O5", "space_group": "P4/mmm", "property": "Seebeck coefficient against doping and temperature", "of": {"carriers": "electrons"}, "method": {"name": "Boltzmann equation at a constant relaxation time, on r²SCAN's bands with spin–orbit coupling", "program": "The DFT code and BoltzTraP2 26.3.1", "known_error": "In our only tests with gaps over 1 eV in r²SCAN, on three oxides and TiCoSb, whose gaps reach 2.2 eV, it fell short of all 14 measured coefficients, typically by a third. Our checks add no k-points between the lines that a note describes, so a value can occasionally be off by several times what they show, above all where many bands cross near an edge, as in a supercell."}, "notes": ["Each mass is that of one parabolic band with as many electrons and the same conductivity or Seebeck coefficient.", "The values without an axis are for grains of all orientations side by side.", "While one sign of carrier conducts, the coefficient depends on how the relaxation time changes with energy, and not on its length. The second set of values has scattering in proportion to the density of states, which in doped crystals missed measurements by more, nearly always falling short, and sometimes had the wrong sign.", "The highest power factor is sought among the dopings of 10¹⁷ to 10²¹ per cm³ that give the coefficient the carriers' own sign, and leave the Fermi level within 0.5 eV of the gap.", "Doping only moves the Fermi level in the static crystal's bands, which is crude at 10²¹ per cm³. Phonon drag and polarons are left out, and whether the crystal can be so doped or so heated isn't calculated.", "The remaining notes are on the crystal's structure and ground state.", "The gap in r²SCAN is typically 20 to 30% too narrow, by our tests."], "caution": "The crystal's structure or ground state is in some doubt; see the notes after the results.", "structure": {"cell": {"a": 4.388, "c": 8.414}, "sites": [["Ba", "1a", 0, 0, 0], ["Ba", "1b", 0, 0, 0.5], ["Y", "2h", 0.5, 0.5, 0.2504], ["O", "1c", 0.5, 0.5, 0], ["O", "4i", 0, 0.5, 0.2917]], "relaxed_in": "r²SCAN", "starting_structure": "a calculated one from the Open Quantum Materials Database"}, "values": {"net_doping_per_cm3": [1e+18, 1e+19, 1e+20, 1e+21], "seebeck_coefficient_microvolt_per_K": {"300 K": [-453, -259, -96, -22], "600 K": [-543, -346, -162, -47], "900 K": [-597, -399, -209, -71]}, "seebeck_coefficient_with_scattering_by_density_of_states_microvolt_per_K": {"300 K": [-408, -216, -65, -2], "600 K": [-494, -298, -119, -13], "900 K": [-544, -346, -158, -27]}, "seebeck_coefficient_by_axis_microvolt_per_K": {"a": {"300 K": [-455, -261, -98, -30], "600 K": [-548, -351, -168, -57], "900 K": [-606, -408, -219, -83]}, "c": {"300 K": [-450, -256, -92, -6], "600 K": [-536, -339, -154, -21], "900 K": [-584, -386, -194, -42]}}, "conductivity_over_relaxation_time_1e18_per_ohm_m_s": {"300 K": [0.038, 0.38, 3.7, 28], "600 K": [0.037, 0.37, 3.6, 27], "900 K": [0.035, 0.35, 3.4, 27]}, "conductivity_over_relaxation_time_by_axis_1e18_per_ohm_m_s": {"a": {"300 K": [0.032, 0.32, 3.2, 29], "600 K": [0.032, 0.32, 3.1, 29], "900 K": [0.031, 0.31, 3.1, 29]}, "c": {"300 K": [0.051, 0.5, 4.7, 26], "600 K": [0.047, 0.47, 4.4, 25], "900 K": [0.043, 0.42, 4.0, 24]}}, "fermi_level_above_the_conduction_band_bottom_eV": {"300 K": [-0.07, -0.01, 0.1, 0.43], "600 K": [-0.2, -0.08, 0.08, 0.42], "900 K": [-0.35, -0.17, 0.04, 0.41]}, "conductivity_mass_in_electron_masses": {"300 K": [0.73, 0.74, 0.76, 1.0], "600 K": [0.77, 0.77, 0.79, 1.0], "900 K": [0.81, 0.81, 0.83, 1.0]}, "seebeck_mass_in_electron_masses": {"300 K": [0.73, 0.73, 0.74, 0.74], "600 K": [0.73, 0.74, 0.74, 0.78], "900 K": [0.74, 0.74, 0.75, 0.81]}, "highest_power_factor_over_relaxation_time_1e10_W_per_m_K2_s": {"300 K": 3.6, "600 K": 9.5, "900 K": 17}, "doping_at_that_power_factor_per_cm3": {"300 K": 5e+19, "600 K": 1e+20, "900 K": 3e+20}, "seebeck_coefficient_at_that_power_factor_microvolt_per_K": {"300 K": -132, "600 K": -139, "900 K": -142}, "gap_of_these_bands_eV": 2.54}, "ground_state": {"method": "r²SCAN", "program": "dft", "energy_above_hull_meV_per_atom": 103, "magnetic_order": "none"}, "notes_on_the_results": {"notes": ["The bands have a gap of 2.54 eV, against a gap of 2.54 eV without spin–orbit coupling.", "Within 0.3 eV of their bottom, the conduction bands have minima at M (one valley). Valleys with a barrier of under 15 meV between them count as one. Where two bands cross, the interpolation can make the crossing look like a valley.", "The sums count the calculated bands' states within 1.2 eV of the band edges, with BoltzTraP2's limit on the Fermi function's argument (fd._FD_XMAX) set to 60. For the second set, our script finds the mean squared velocity at each energy in bins of 0.005 meV, on up to eight randomly shifted k-meshes.", "BoltzTraP2 interpolated the bands from 220 k-points that symmetry leaves distinct, and misses further points near the edges by about 1 meV. The crystal's lattice planes lie up to 8.4 Å apart, so each k-point near a band edge was put on a line of 12 across the zone, at right angles to those planes. As a check, the sums were repeated with lines of half as many, and with a Fourier series that is smoother from one line to the next, each time with other random shifts. That changes the given tables of Seebeck coefficients and conductivities by 1% or less, with a coefficient's size taken as at least 86 μV/K and at most 500.", "The remaining notes are on the crystal's structure and ground state.", "Another structure of this formula, one built by analogy in space group Pbam, lies 52 meV per atom below the crystal."]}, "run_times": {"this_property": ["r²SCAN+SOC single point with band energies, 2 runs (9 atoms, 64 k-points): 16 s (bands at 55 k-points) and 20 s (bands at 32 k-points) on 16 vCPUs (Intel Xeon).", "r²SCAN+SOC single point with band energies (9 atoms, 64 k-points, bands at 16 k-points): 19 s on 4 vCPUs (Intel Xeon).", "r²SCAN+SOC single point with band energies (9 atoms, 64 k-points, bands at 147 k-points): 2.3 min on 4 vCPUs (Intel Xeon).", "BoltzTraP2, band interpolation and Boltzmann transport, 3 runs (9 atoms, 9 bands): from 20 s (220 irreducible k-points) to 22 s (147 irreducible k-points) on 4 vCPUs (AMD EPYC), summing to 63 s.", "BoltzTraP2, band interpolation and search for valleys (9 atoms, 9 bands, 79 irreducible k-points): 2 s on 4 vCPUs (Intel Xeon).", "Together these used 24 vCPU-minutes."]}}